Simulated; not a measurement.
{"formula": "K3TlMn2Cl9", "space_group": "P-3m1", "property": "band gap", "method": {"name": "HSE06, without phonons or spin–orbit coupling", "program": "dft", "known_error": "In our tests on 44 magnetic insulators of 3d metals, HSE06 missed the measured gap, mostly an edge of absorption, by 0.7 eV on average, and was usually too wide."}, "notes": ["Whether the gap is direct is judged in the zone of the magnetic cell, which is twice as large as the crystal's primitive cell and folds its bands.", "Spin–orbit coupling, which is left out, may narrow or close this gap.", "In our tests on 202 insulators with thallium, it took 0.15 eV off the gap in the median, and up to 1.0.", "HSE06 can hold up moments and open a false gap in a compound that is really a metal, as many with one d electron or a mixed valence are.", "HSE06 with spin–orbit coupling isn't set up here for magnets.", "The remaining notes are on the crystal's structure and ground state.", "r²SCAN+U+rVV10 can choose the wrong magnetic order, or give one to a crystal that really has none."], "caution": "The crystal's structure or ground state is in some doubt; see the notes after the results.", "structure": {"cell": {"a": 7.18, "c": 9.203}, "sites": [["K", "1a", 0, 0, 0], ["K", "2d", "1/3", "2/3", 0.2928], ["Tl", "1b", 0, 0, 0.5], ["Mn", "2d", "1/3", "2/3", 0.8426], ["Cl", "3e", 0.5, 0, 0], ["Cl", "6i", 0.1717, 0.8283, 0.6915]], "relaxed_in": "r²SCAN+U+rVV10 (U = 1.7 eV on Mn)", "starting_structure": "a calculated one from the Alexandria database"}, "values": {"band_gap_eV": 0.32, "gap_type": "indirect", "least_direct_gap_eV": 0.65, "band_gap_with_spin_orbit_eV": null, "sizes_of_the_largest_moments_within_atomic_spheres_μB": {"Mn": 4.36, "Tl": 0.24}}, "ground_state": {"method": "r²SCAN+U+rVV10", "program": "dft", "energy_above_hull_meV_per_atom": 79, "band_gap_eV": 0.0, "band_gap_with_spin_orbit_eV": 0.0, "magnetic_order": "antiferromagnetic"}, "notes_on_the_results": {"notes": ["The remaining notes are on the crystal's structure and ground state.", "The crystal's relaxation moved far from the starting structure.", "The crystal comes out as a metal with its U, which suits insulators: a U favours moments, and an order of charges or orbitals that would open a gap can be missed."]}, "run_times": {"this_property": ["HSE06 single point with band energies, 3 runs (30 atoms, 9 k-points, spin-polarised): from 34 s (bands at 3 k-points) to 58 s (bands at 4 k-points) on 32 vCPUs (AMD EPYC), summing to 2.2 min.", "PBEsol+U single point, 2 runs (30 atoms, 4 k-points, spin-polarised): 8 to 16 s each on 4 vCPUs.", "PBEsol+U search for the lowest filling of the orbitals (30 atoms, 4 k-points, spin-polarised, light settings): 23 s on 4 vCPUs (Intel Xeon).", "Together these used 74 vCPU-minutes."]}}